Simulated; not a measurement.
{"formula": "Rb2PaNpSe4", "space_group": "P2/m", "property": "Bader charges", "method": {"name": "r²SCAN+rVV10, with Bader's analysis of the density", "program": "our DFT code", "known_error": "In our tests on over 100 crystals, our DFT code's and VASP's mean charges of an element differed by 0.01 e in the median, and by about 0.3 e at most, in perchlorates, where our DFT code's match a calculation with all the electrons."}, "notes": ["A Bader charge is not an oxidation state: in a salt it's usually smaller, and in an alloy it also counts how the atoms share the space.", "Our own script averages the atoms' charges, and gives any maximum of the density on a bond between two like atoms of a non-metal or metalloid to those atoms.", "Electrons between the atoms, as in an electride, count as an atom's unless the density has a maximum there.", "The values leave out spin–orbit coupling.", "The remaining notes are on the crystal's structure and ground state.", "Few compounds of Pa have been made, so a missing competing phase is likelier than usual.", "A partly filled 5f shell has several states in r²SCAN, and a calculation can end in one that is up to 0.1 eV per atom above the lowest, with another gap and another ranking of the magnetic orders.", "The ground state's moments on protactinium and neptunium are the spins alone, without the orbital moments that spin–orbit coupling brings. The real moments on protactinium and neptunium, and their order, may be quite different, or they may vanish.", "r²SCAN puts the filled 5f levels of protactinium and neptunium too high and the empty ones too low, which can close a gap.", "r²SCAN+rVV10 can give a metal moments that are too large, or that the real one lacks, and can choose the wrong order."], "caution": "The crystal's structure or ground state is in some doubt; see the notes after the results.", "structure": {"cell": {"a": 7.39, "b": 4.213, "c": 8.349, "beta": 106.65}, "sites": [["Rb", "1a", 0, 0, 0], ["Rb", "1e", 0.5, 0.5, 0], ["Pa", "1f", 0, 0.5, 0.5], ["Np", "1g", 0.5, 0, 0.5], ["Se", "2m", 0.2323, 0, 0.7043], ["Se", "2n", 0.2596, 0.5, 0.2956]], "relaxed_in": "r²SCAN+rVV10", "starting_structure": "a calculated one from the Alexandria database"}, "values": {"mean_charges_e": {"Rb": 0.78, "Pa": 1.94, "Np": 1.71, "Se": -1.3}, "mean_basin_volumes_Å3": {"Rb": 28.1, "Pa": 22.7, "Np": 22.8, "Se": 36.8}}, "ground_state": {"method": "r²SCAN+rVV10", "program": "our DFT code", "energy_above_hull_meV_per_atom": 19, "magnetic_order": "antiferromagnetic", "kind_of_order_is_decided_in_this_method": false}, "notes_on_the_results": {"notes": ["The remaining notes are on the crystal's structure and ground state.", "The magnetic order is undecided, since the lowest states are too close to rank with confidence.", "Spin–orbit coupling takes the ground state's density of states at the Fermi level from 0.33 to 0.43 per eV per atom."]}, "run_times": {"this_property": ["Our DFT code, r²SCAN+rVV10 single point with Bader charges (16 atoms, 192 k-points, spin-polarised): 9.1 min on 16 vCPUs (Intel Xeon)."]}}